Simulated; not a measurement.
{"title": "Selective deposition: the packing of a layer of IMe [1,3-dimethylimidazol-2-ylidene] on methylated amorphous SiO₂ (a model of SiOCH), with 2.8 Si–CH₃ and 1.4 OH per nm²", "series": [{"series": "Selective deposition: a layer of IMe [1,3-dimethylimidazol-2-ylidene] on each surface", "what_changes": "the surface"}, {"series": "Selective deposition: a layer of each inhibitor on methylated amorphous SiO₂ (a model of SiOCH), with 2.8 Si–CH₃ and 1.4 OH per nm²", "what_changes": "the inhibitor"}], "layer": "a layer of C₅H₉N₂ from IMe, in place of some of the face's H", "equation": "IMe + H* → C₅H₉N₂*", "notation": "A star marks what is bound to the surface.", "method": {"slab": "The slab was cut from a glass that the learned potential PET-MAD-S 1.6 quenched from the melt, and that r²SCAN+rVV10 relaxed to zero stress. Its lower part is held, and the cut bonds there are capped with H or OH. That potential chose which silanols to condense, and CH₃ then took the place of four of the six OH that were left. One OH lies in the open, and the other is sheltered, on a Si that also bears a CH₃. r²SCAN+rVV10 relaxed that, and found none of a learned potential's annealed forms lower. For this record DFT relaxed all but the 34 held atoms of the slab's 109 (Si₂₉C₄H₂₀O₅₆), in a periodic cell of 12.05 by 12.04 Å at 91° (1.45 nm²) that is 27.5 Å high.", "dft": "Plane-wave PAW DFT, with a cutoff of 540 eV (around which the plane waves fade out), the Γ point alone, Gaussian smearing of 0.01 eV and a dipole correction. Each gas is one molecule in a box, at the same cutoff. Structures were converged on r²SCAN+rVV10's own forces, nearly always to 0.04 eV/Å, and to 0.1 unless a doubt says otherwise, by our optimiser, in which a learned potential only chooses the next point. Each energy is then a single point with a search for lower electronic states, magnetic ones included. The values in HSE06-D3(BJ), optB88-vdW, rev-vdW-DF2 and ωB97M-V are such single points on r²SCAN+rVV10's structures, and not those methods' own minima or saddles.", "form": "Its form is the product of a first reaction on the clean face: protonation of its carbene by the face's O–H. Our rule on r²SCAN+rVV10's rates picked it as the likeliest to last, of the forms that were calculated.", "search": "Molecules were added one at a time, from 177 starts in all, which the potential PET-MAD (PET-MAD-S 1.6, learned from r²SCAN without spin), with D3(BJ) added, relaxed and ranked. In that search each took the lowest site that was left, and the earlier ones kept theirs, though DFT may have preferred other sites at each coverage. The best were also annealed from 450 K with a second learned potential. At each listed coverage DFT took a few steps from the best few of each search, and relaxed the lowest. A lower packing may exist."}, "known_errors": ["This method's transition states missed our check against measurements: r²SCAN+rVV10 put 18 of 19, mostly of small molecules on silicon and metals, lower against the gas than experiments do, and was off by 0.38 eV on average (76% of their mean size, or 3.7 decades in a rate at 250 °C), and rev-vdW-DF2 by 0.30 eV (59%). A second check judged r²SCAN+rVV10's mean errors by pass marks that we fixed beforehand. Its measurements are mostly of small molecules, and its desorptions mostly of weakly bound ones, near 200 K. The 55 free-energy barriers to desorption from metals were 22% off, mostly too high, which passes, but is no better than guessing one value for all (rev-vdW-DF2 was 30% off, mostly too low, and misses). Without Au and Ag r²SCAN+rVV10's error is 32%, which would miss. The 31 on bare oxides and graphite were 18% off, which passes (rev-vdW-DF2 was 29% off, and misses). The 20 prefactors of desorption were 1.5 decades off, mostly too high, which only just passes, but is no better than guessing one value for all. The 16 free-energy barriers to a first reaction on metals were 26% off, mostly too low, which misses (rev-vdW-DF2 was 26% off, mostly too low, and misses). The 14 free-energy barriers to a layer's decomposition on metals were 51% off, mostly too high, which misses, and is no better than guessing one value for all (rev-vdW-DF2 was 50% off, and misses). The worst was four times too high, in a perfect layer that left its fragments no free site, and 3 more layers gave no value. The 10 chances that a precursor reacts at a collision were 4.2 decades off, too high in 8, which misses, and is no better than guessing one value for all (rev-vdW-DF2 was 4.0 decades off, too high in 8, and misses). About half of those references are our estimates from the dose that saturates a face, whereas the calculation is for its best site. The 12 chances that H₂ or CH₄ reacts at a collision with a metal were 1.6 decades off, too high in 12, which passes (rev-vdW-DF2 was 1.0 decades off, too high in 10, and passes). The 43 full layers' densities were 27% off, which misses. On metals the outcome was right for 42 of 43 molecules that react on heating, and 18 of 27 that leave whole, which misses. Another 5 of its slowest cases hadn't ended. No rate was checked for a precursor of Mo, Ru or Hf, on a native oxide, or for any precursor on a layer.", "Of 30 random early layers that were searched again, twice as hard and from another seed, 28 (nine on conductors) were compared in r²SCAN+rVV10, as the other two had since been given another form. The full layer's count changed in 10 (36%), by one molecule in seven and by two in three, so its density is rough. At the same coverage the mean energy of adding moved by 0.05 eV on average (4% of its mean size), either way. The first molecule's moved by over 0.1 eV in five, and by 0.69 eV (32%) at most.", "This is one patch of 1.5 nm² of one glass, whose sites differ from each other and from other patches'. It has strained small rings, and hollows about 5 Å deep. Its methyls are all on top, where a real low-k film also has them inside, and often pores.", "Every molecule takes one form, that of the first on the clean face, and counts only if it lies about as close to the face as that. Later reactions, such as further bonds to the face or cross-links, are left out, as are the barriers to adding each molecule. The cell holds a whole number of molecules, so the density comes in steps of 0.69 per nm². A real layer has disorder and gaps that so small a cell can't show.", "Energies are electronic ones, extrapolated to no smearing, with no zero-point, thermal or entropy terms and no spin–orbit coupling. They hold for this slab and coverage, and the slab's size wasn't varied for this case.", "These are calculated steps on ideal slabs, and no forecast of whether or where a film grows, even where the methods agree. A rule that we built on such steps called 22 of 50 published cases of selective deposition rightly (44%), where always saying “no selectivity” gets 25.", "The SiOCH slab may not be in its lowest form. "], "doubts": ["Some of these results are doubtful; see the notes after them."], "coverages": {"about": "An energy of adding is the equation's, for each molecule that was added since the row before, and is negative where that is favourable. Heights are those of each molecule's top atom above the clean face's four highest heavy atoms. The hidden share and the widest opening (a circle's diameter) are of the molecules' van der Waals spheres, seen from straight above. The spacing is the mean distance to the nearest molecule's foot. Charges are Bader's, for each molecule's largest fragment. All but the energies are r²SCAN+rVV10's.", "in_order": [{"molecules": 0, "per_nm2": 0.0, "protons_on_the_face": {"O–H": 2}, "dipole_e_Å": -0.13, "levels_from_the_vacuum_eV": {"highest_filled": -7.73, "lowest_empty": -1.43}}, {"molecules": 1, "per_nm2": 0.7, "is": "the full layer", "energy_of_adding_eV": {"r²SCAN+rVV10": -1.6, "rev-vdW-DF2": -1.65, "optB88-vdW": -1.96, "HSE06-D3(BJ)": -1.59, "ωB97M-V": -1.65}, "bonds_to_the_face": "none", "heights_Å": [1.5], "spacing_Å": 12.0, "hidden_share": 0.21, "widest_opening_Å": 9.3, "charge_e": 0.92, "protons_on_the_face": {"O–H": 1}, "dipole_e_Å": 0.45, "levels_from_the_vacuum_eV": {"highest_filled": -6.06, "lowest_empty": -1.47}}, {"molecules": 2, "per_nm2": 1.4, "is": "one more than the full layer", "bonds_to_the_face": {"C–O": {"for_each_molecule": 0.5, "mean_Å": 1.4}}, "heights_Å": [1.5, 3.8], "spacing_Å": 6.8, "hidden_share": 0.43, "widest_opening_Å": 6.0, "charge_e": 0.76, "dipole_e_Å": 0.47, "levels_from_the_vacuum_eV": {"highest_filled": -4.12, "lowest_empty": -1.34}}]}, "full_layer": {"criterion": "By our own criterion the layer is full once further molecules would each gain over 0.7 eV less than the first, on average. That includes 0.2 eV, as its first molecule lies deeper than in the separate calculation on the clean face. The rest is the least limit that we use.", "molecules": 1, "per_nm2": 0.7, "count_by_each_method_among_the_listed_coverages": {"r²SCAN+rVV10": 1, "rev-vdW-DF2": 1, "optB88-vdW": 1, "HSE06-D3(BJ)": 2, "ωB97M-V": 1}}, "values": [{"quantity": "the energy of adding the first molecule", "eV": {"r²SCAN+rVV10": -1.6, "rev-vdW-DF2": -1.65, "optB88-vdW": -1.96, "HSE06-D3(BJ)": -1.59, "ωB97M-V": -1.65}, "agreement": "The slab's 5 methods with dispersion agree on the sign, and span 0.37 eV, or 23% of r²SCAN+rVV10's value."}], "structure": {"about": "The full layer as r²SCAN+rVV10 relaxed it, in Å, without the hydrogens on carbon. The vacuum lies along +z.", "cell_in_the_plane": [[12.05, 0.0], [-0.18, 12.04]], "molecules": ["C 2.92 1.21 16.46; N 3.34 2.51 15.95; C 3.19 3.71 16.60; C 3.63 4.68 15.76; N 4.04 4.06 14.61; C 4.59 4.74 13.45; C 3.86 2.74 14.75"]}, "notes_on_the_results": {"doubts": ["By r²SCAN+rVV10 this form wouldn't be taken up in 100 s at 100 Pa and then stay for a second, between 100 and 300 °C, so the layer may not form.", "The layer that we call full hides 21% of the face, not counting the face's own groups, and has an opening 9.3 Å wide. One more molecule can be added, and only our criterion on its energy stops the layer there."]}, "run_times": ["search for a layer's packing with the learned potential PET-MAD and D3(BJ), 3 runs (125 to 157 atoms): 2 to 459 s each on 32 vCPUs (Intel Xeon).", "r²SCAN+rVV10 relaxation, with the learned potential PET-MAD choosing the steps, 2 runs (109 atoms): 27 to 71 s each on 16 vCPUs (AMD EPYC).", "r²SCAN+rVV10 single point, with a search for lower electronic states, 4 runs (109 to 139 atoms): 46 to 83 s each on 16 vCPUs (AMD EPYC).", "anneals by molecular dynamics, and relaxations with a learned potential, and not DFT, 2 runs (124 to 139 atoms): 32 to 34 s each on one shared H100.", "r²SCAN+rVV10 start of a relaxation, with the learned potential PET-MAD choosing the steps, 10 runs (124 to 139 atoms): 32 to 284 s each on 16 vCPUs (AMD EPYC, Intel Xeon).", "r²SCAN+rVV10 relaxation of a molecule in the DFT code, with the learned potential PET-MAD choosing the steps (15 atoms): 32 s on 8 vCPUs (AMD EPYC).", "r²SCAN+rVV10 single point of a molecule in the DFT code, with a search for lower electronic states (15 atoms): 31 s on 8 vCPUs (AMD EPYC).", "rev-vdW-DF2 single point, with a search for lower electronic states, 4 runs (109 to 139 atoms): 47 to 59 s each on 16 vCPUs (AMD EPYC).", "optB88-vdW single point, with a search for lower electronic states, 4 runs (109 to 139 atoms): 35 to 69 s each on 16 vCPUs (AMD EPYC, Intel Xeon).", "HSE06-D3(BJ) single point, with a search for lower electronic states, 3 runs (109 to 139 atoms): 15 to 17 s each on one H100.", "ωB97M-V single point, with a search for lower electronic states (109 atoms): 34 s on one H200.", "HSE06-D3(BJ) single point, with a search for lower electronic states (124 atoms): 198 s on 16 vCPUs (AMD EPYC).", "ωB97M-V single point, with a search for lower electronic states (124 atoms): 447 s on 16 vCPUs (AMD EPYC).", "ωB97M-V single point, with a search for lower electronic states, 2 runs (109 to 139 atoms): 26 to 28 s each on one H100.", "rev-vdW-DF2 single point of a molecule in the DFT code, with a search for lower electronic states (15 atoms): 16 s on 8 vCPUs (AMD EPYC).", "optB88-vdW single point of a molecule in the DFT code, with a search for lower electronic states (15 atoms): 57 s on 8 vCPUs (Intel Xeon).", "HSE06-D3(BJ) single point of a molecule in the DFT code, with a search for lower electronic states (15 atoms): 72 s on 8 vCPUs (Intel Xeon).", "ωB97M-V single point of a molecule in the DFT code, with a search for lower electronic states (15 atoms): 153 s on 8 vCPUs (Intel Xeon)."]}